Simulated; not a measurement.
{"formula": "Ta9VO25", "space_group": "I-4", "property": "lattice thermal conductivity", "of": {"temperature_K": 600}, "method": {"name": "the phonons' Boltzmann equation with three-phonon, four-phonon and isotope scattering, and wave-like tunnelling between branches, on forces from r²SCAN", "program": "The DFT code, phono3py 4.13 and FourPhonon 1.3, with our own scripts for the force constants", "known_error": "Our test against measurement left out runs that failed such a check."}, "notes": ["The crystal is taken as perfectly ordered, and any mixing of its elements on one kind of site, as in a solid solution, would usually lower the conductivity, and greatly if their masses differ widely.", "An element's sites are numbered in the order in which the structure lists them.", "Wavevectors q are in the reciprocal axes of the conventional cell.", "The values leave out spin–orbit coupling.", "The remaining notes are on the crystal's structure and ground state.", "In our tests on thirteen oxides of pentavalent V, the gap in r²SCAN was from 13% narrower than the measured one to 30% wider, and more often wider."], "caution": "Some of these results are doubtful; see the notes after them.", "structure": {"cell": {"a": 15.734, "c": 3.828}, "sites": [["Ta", "2a", 0, 0, 0], ["Ta", "8g", 0.1033, 0.2201, 0.9984], ["Ta", "8g", 0.1184, 0.6764, 0.997], ["V", "2c", 0, 0.5, 0.25], ["O", "2b", 0, 0, 0.5], ["O", "8g", 0.0114, 0.7211, 0.9954], ["O", "8g", 0.052, 0.1157, 0], ["O", "8g", 0.0563, 0.4275, 0.4885], ["O", "8g", 0.1128, 0.2524, 0.4975], ["O", "8g", 0.1475, 0.6585, 0.5024], ["O", "8g", 0.1767, 0.7833, 0.0066]], "relaxed_in": "r²SCAN", "starting_structure": "a calculated one from the Materials Project"}, "values": {"conductivity_W_per_m_K": null}, "ground_state": {"method": "r²SCAN", "program": "dft", "energy_above_hull_meV_per_atom": 0, "magnetic_order": "none"}, "notes_on_the_results": {"notes": ["The conductivity isn't settled, since the mesh of phonons is too coarse for it.", "The solution itself came to 2.78 W/(m K), as a mean over directions. That and the figures below may be far off, and count as no values. The force constants were fitted to the forces in 70 randomly displaced supercells, with Born charges found by perturbation theory with r²SCAN.", "By direction, the solution came to 2.30 W/(m K) in the plane of a and b, and 3.74 along c.", "The heat capacity is 2.80 MJ/(m³ K). In displacements as large as classical thermal motion's, the cubic forces are 19% of the harmonic ones. The strongest bonds set that figure, which says little of a loosely held atom. Over all the modes, most of which carry little heat, the phonons' widths are on average 5.9% of their frequencies. Four-phonon collisions make 19% of the scattering of those that carry the heat.", "Half of the heat is carried by phonons below 63 cm⁻¹, and nine tenths below 333, in a spectrum that reaches 1052. Half is carried by free paths of over 10 nm, in modes that hold 0.84% of the heat capacity. Half is carried by phonons that are faster than 2.9 km/s, and half by those that live longer than 3.1 ps. These medians follow whichever modes still carry the heat, so more scattering can raise them.", "By frequency, in steps of 100 cm⁻¹ from zero, the shares of the heat are 70, 14, 5, 4, 1 and 2%, with 5% above 600. By branch, counted from the lowest at each wavevector, the first 6 carry 20, 22, 3, 6, 2 and 2%, and the other 99 together 45%.", "These are the 8 modes with the largest shares of the heat on this mesh of 162 wavevectors, each with its number of equivalent wavevectors, its frequency, speed and lifetime, and their joint share: branch 2 at q = (1/3, 0, 0), ×4, 27 cm⁻¹, 5.6 km/s, 16 ps, 9.9%; branch 1 at q = (1/3, 0, 1/9), ×8, 35 cm⁻¹, 3.2 km/s, 12 ps, 5.3%; branch 4 at q = (1/3, 0, 0), ×4, 46 cm⁻¹, 6.4 km/s, 6.0 ps, 5.0%; branch 2 at q = (1/3, 0, 1/9), ×8, 43 cm⁻¹, 3.5 km/s, 6.2 ps, 3.3%; branch 2 at q = (0, 0, 1/9), ×2, 27 cm⁻¹, 2.7 km/s, 30 ps, 3.3%; branch 1 at q = (0, 0, 1/9), ×2, 27 cm⁻¹, 2.7 km/s, 30 ps, 3.3%; branch 1 at q = (1/3, 1/3, 1/9), ×8, 39 cm⁻¹, 2.9 km/s, 10 ps, 3.2%; branch 1 at q = (1/3, 0, 0), ×4, 18 cm⁻¹, 2.4 km/s, 28 ps, 3.2%. The modes nearest Γ also stand for the longer waves that the mesh misses, so their shares, and those of the lowest frequencies, depend on the mesh. The four-phonon rates are sampled at random, so the lifetime and share of a mode that is scattered mostly that way can be far off.", "It would be 21% higher without four-phonon scattering, the same with one isotope of each element, and 1% lower by relaxation times, which treat every collision as resisting the flow. Tunnelling between modes gives 38% of it, or 1.1 W/(m K), which is left out of the shares of the heat above. Our own correction for the longest sound waves, which phono3py's mesh samples poorly, gives 10% of the conductivity. In grains of 100 nm, whose walls scatter every phonon, it is 2.44 W/(m K), or 88% as much. Of the heat in those grains, tunnelling aside, half is carried below 80 cm⁻¹ and nine tenths below 402, and the lowest three branches carry 37%. With the bulk crystal's tunnelling, the conductivity within such a grain is 1.98 W/(m K) along a, 1.98 along b and 3.37 along c. Tunnelling isn't calculated again for the mean values without four-phonon scattering, with one isotope of each element and in grains, but is held at 1.1 W/(m K).", "By the fitted force constants, the lowest optical mode at Γ is 37 cm⁻¹, moving the atoms mostly along c, with 93% of its kinetic energy on Ta (84% on Ta1); and the lowest mode of the waves that double the cell, at q = (1/2, 1/2, 0), is 30 cm⁻¹, moving the atoms mostly along c, with 90% of its kinetic energy on Ta (72% on Ta1 and 13% on Ta2). Under 40 cm⁻¹ the fit can be off by tens of cm⁻¹, and can hide a weak instability.", "At 600 K its phonons are strongly damped. Heat then also shifts their frequencies, which is left out, and can change the value by a third or more.", "A separate calculation of its harmonic spectrum, by frozen waves, found no imaginary mode at its own wavevectors."]}, "run_times": {"this_property": ["Drawing of randomly displaced supercells: 3 s on 4 vCPUs (AMD EPYC).", "r²SCAN single point, 74 runs: from 9 s (175 atoms, 1 k-point) to 79 s (140 atoms, 4 k-points) on 16 vCPUs, summing to 34 min.", "r²SCAN DFPT permittivity and Born charges with their ground state (35 atoms, 24 k-points, further k-points of its own for the field's response): 47 s on 16 vCPUs (AMD EPYC).", "phono3py and FourPhonon, phonon Boltzmann transport with three-phonon scattering and randomly sampled four-phonon processes, after a fit of force constants to given forces (35 atoms, 162 three-phonon q-points): 15 min on 16 vCPUs (AMD EPYC).", "Together these used 13 vCPU-hours."]}}